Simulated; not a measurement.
{"formula": "SiC", "space_group": "P6_3mc", "property": "point defect", "of": {"defect": "Sb on C's site", "site": ["C", "2b", "1/3", "2/3", 0.4381]}, "method": {"name": "r²SCAN supercell at one k-point, searched from several starting structures in PBEsol, corrected for its size, and set against HSE06's band edges, with the energies of the states that are stable or nearly so from a larger supercell of 184 atoms", "program": "VASP 6.6.1, with our DFT code for the band edges and the permittivity, and pydefect 0.10.1 for the correction", "known_error": "This sort of defect wasn't checked systematically, but donors' levels deeper than 0.1 eV were 0.4 eV from measured ones on average, and anion vacancies' 0.6 eV; formation energies were 0.5 eV off for Schottky and Frenkel pairs, nearly all in halides, and a like calculation of neutral oxygen vacancies was 0.8 eV off; those tests had no larger supercell."}, "notes": ["The remaining notes are on the crystal's structure and ground state.", "A crystal with this formula and space group has been made, but this one began from another, predicted structure, and needn't have the same arrangement of atoms.", "The gap in r²SCAN is typically 20 to 30% too narrow, by our tests."], "caution": "Some of these results are doubtful; see the notes after them.", "structure": {"cell": {"a": 3.078, "c": 10.076}, "sites": [["Si", "2a", 0, 0, 0], ["Si", "2b", "1/3", "2/3", 0.2501], ["C", "2a", 0, 0, 0.1874], ["C", "2b", "1/3", "2/3", 0.4381]], "relaxed_in": "r²SCAN", "starting_structure": "a calculated one from the Alexandria database"}, "values": {"host_band_gap_eV": 3.14, "stable_charges": [1, 0], "further_charges_may_be_stable": true, "transition_levels": [{"charges": "+1/0", "above_valence_band_eV": 3.04, "below_conduction_band_eV": 0.11, "kind": "probably a shallow donor"}], "formation_energy_with_fermi_level_at_valence_band_top_eV": {"+1": 4.98, "0": 8.02}, "formation_energy_with_fermi_level_in_mid_gap_eV": 6.55, "growth_for_these_energies": {"favours_the_defect": "most", "chemical_potentials_from_elements_at_0_K_eV": {"Sb": 0.0, "C": -0.6}, "in_equilibrium_with": ["elemental Sb", "elemental Si"]}, "unpaired_electrons": {"+1": 0, "0": 1}}, "ground_state": {"method": "r²SCAN", "program": "our DFT code", "energy_above_hull_meV_per_atom": 0, "magnetic_order": "none"}, "notes_on_the_results": {"notes": ["Charges from +1 to −1 were calculated, in a supercell of 96 atoms whose images lie 10.1 Å apart. There, at one mean-value k-point, away from Γ, VASP relaxed 22 defect structures with PBEsol, and then, with r²SCAN, the best at each charge that the defect held. A relaxation stops, often at its first step in the second functional, once it is predicted to gain under 4 meV more in the first or 8 meV in the second, and that gain is counted. One that runs out of steps may have up to 50 meV left. The size correction (after Kumagai and Oba) uses a static permittivity of 9.8 to 10.4 by axis. Each of two sites of C had its own search through the charges. The numbers here are for the site C2, on which the defect costs least in r²SCAN, to within 0.05 eV, at a charge of 0.", "Aligned by the mean electrostatic potential, HSE06's valence-band top lies 0.49 eV below r²SCAN's, and its conduction-band bottom 0.04 eV above r²SCAN's, whose gap is 2.61 eV with the supercell's settings. Unless it is said below, a deep level stays put while those edges move, so its depth changes by that edge's shift.", "With r²SCAN, VASP also relaxed the states that are stable or nearly so in a larger supercell, of 184 atoms whose images lie 13.0 Å apart, and corrected them likewise. That changed their energies by −0.08 eV at +1, 0.00 eV at 0 and +0.06 eV at −1. The results include those changes, while the structures and any other state's energy are the first cell's. Counting from the valence-band top, the first cell alone gave (+1/0) at 2.95 eV.", "At a charge of 0 the electron has a wide orbital made of the band's own states, so that electron's energy is counted from the conduction-band bottom, and moves with it from r²SCAN to HSE06.", "At a charge of +1, it has 4 Si at 2.31 Å, where C had 4 Si at 1.89 Å. At a charge of 0, with one unpaired electron, it has 4 Si at 2.32 Å, where C had 4 Si at 1.89 Å.", "At a charge of −1 the extra electrons spread widely from each of the search's usual starting structures that settled in PBEsol, whose conduction band lies too low. So four distorted starting structures were relaxed again at a k-point where that band lies 0.77 eV higher. None gave a settled structure with those electrons localised in the gap. A DX centre isn't ruled out.", "The levels on the other site are only for information, and are from r²SCAN's energies in the first supercell, counted from HSE06's valence-band top. On C1 it costs 0.02 eV more in mid-gap, and has (+1/0) at 3.06 eV.", "With the Fermi level at the valence-band top, the formation energy is 11.38 eV at a charge of −1. By these runs that charge is never stable, and in a larger cell the defect may not keep it.", "The supercell's shape and volume were held, and the strain around this Sb reaches its images, so the formation energies may be too high or too low.", "The level (+1/0) is probably shallow, since nearly all of its depth is the correction for the cell's size. Only the nearest neighbours are listed, so longer bonds may be left out. An element's sites are numbered in the order in which the structure lists them. HSE06 often makes so wide a gap too narrow, by a few tenths of an eV or, in the widest, by over 2 eV, so levels may lie further from one edge or both than is given, and one just inside the true gap may be missed. The edges' error also passes into the formation energies of charged states, and of those with a shallow or localised carrier.", "The functionals r²SCAN and HSE06 agree that this defect can turn positive (a donor level), and that it is stable at a charge of +1 and 0. A level counts here however deep it is, and needn't dope the crystal. Further charges may be stable in each. No level has a value in two of them. These results aren't independent: the hybrid starts from r²SCAN's structures and spins and tries no other charge, and r²SCAN takes HSE06's band edges. The defect wasn't calculated in DD-RSH-CAM.", "Across a series of dopants on C's site in this crystal, r²SCAN, HSE06 and DD-RSH-CAM mostly agree on the trend of the levels that all three give as values. Among 26 dopants, 612 pairs of those levels have the same charges and lie at least 5% of the gap apart in some functional, and all three put 551 of these pairs in the same order. That leaves out any level that one of them doesn't settle, on which they may agree less. On whether a dopant can turn positive, negative, both or neither anywhere in the gap, they agree for 20 of the 24 whose stable charges all three give."]}, "run_times": {"this_property": ["Our DFT code, r²SCAN single point (8 atoms, 192 k-points): 10 s on 4 vCPUs (Intel Xeon).", "Our DFT code, HSE06 single point with band energies (8 atoms, 192 k-points, bands at 2 k-points): 10 s on 16 vCPUs (Intel Xeon).", "Our DFT code, r²SCAN single point with band energies (8 atoms, 300 k-points, bands at 4 k-points): 7 s on 4 vCPUs (Intel Xeon).", "Our DFT code, r²SCAN DFPT Γ-point phonons, permittivity and Born charges with their ground state (8 atoms, 192 k-points, further k-points of its own for the field's response): 13 s on 16 vCPUs (Intel Xeon).", "pydefect, finite-size charge corrections, 24 runs: 2 to 4 s each on 4 vCPUs (AMD EPYC), summing to 69 s.", "Its runs, timed or not, include those on the perfect crystal, and any on an element, but not those behind its hull of competing phases."]}}